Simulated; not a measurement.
{"formula": "BaAu6Al2Sn2", "space_group": "P-1", "property": "electric field gradients and quadrupole couplings", "method": {"name": "r²SCAN", "program": "dft", "known_error": "These runs use's own PAW data, which differ from the ground state's."}, "notes": ["The gradients are for atoms at rest. Vzz is the tensor's principal value of largest size. A coupling is the size of eQVzz/h, for the isotope's tabulated quadrupole moment Q (Stone, IAEA, INDC(NDS)-0833, 2021). A site's number counts its element's sites in the structure's order.", "Spin–orbit coupling is left out, which can move the gradients at and beside Au and Sn. In our tests it moved some heavy elements' by next to nothing, and Bi's in Bi₂Se₃ by over half."], "caution": "Some of these results are doubtful; see the notes after them.", "structure": {"cell": {"a": 6.372, "b": 6.617, "c": 6.978, "alpha": 95.24, "beta": 116.21, "gamma": 95.21}, "sites": [["Ba", "1a", 0, 0, 0], ["Au", "2i", 0.0355, 0.483, 0.8167], ["Au", "2i", 0.2333, 0.0978, 0.641], ["Au", "2i", 0.4543, 0.787, 0.9185], ["Al", "2i", 0.1053, 0.7046, 0.5541], ["Sn", "2i", 0.4341, 0.5579, 0.2644]], "relaxed_in": "r²SCAN", "starting_structure": "a calculated one from the Alexandria database"}, "values": {"sites": {"Ba": {"Vzz_1e21_V_per_m2": 9.28, "asymmetry": 0.58, "isotope": "137Ba", "quadrupole_coupling_size_MHz": 53.0, "highest_NQR_line_MHz": 27.9}, "Au1": {"Vzz_1e21_V_per_m2": 26.4, "asymmetry": 0.8, "Vzz_axis": "at 77° to its shortest bond (to Al)", "isotope": "197Au", "quadrupole_coupling_size_MHz": 350, "highest_NQR_line_MHz": 192}, "Au2": {"Vzz_1e21_V_per_m2": 28.2, "asymmetry": 0.66, "Vzz_axis": "at 70° to its shortest bond (to Al)", "isotope": "197Au", "quadrupole_coupling_size_MHz": 373, "highest_NQR_line_MHz": 200}, "Au3": {"Vzz_1e21_V_per_m2": 18.5, "asymmetry": 0.72, "Vzz_axis": "at 73° to its shortest bond (to Al)", "isotope": "197Au", "quadrupole_coupling_size_MHz": 245, "highest_NQR_line_MHz": 133}, "Al": {"Vzz_1e21_V_per_m2": 3.6, "asymmetry": 0.6, "isotope": "27Al", "quadrupole_coupling_size_MHz": 12.8, "highest_NQR_line_MHz": 3.6}, "Sn": {"Vzz_1e21_V_per_m2": -10.6, "asymmetry": 0.6}}}, "ground_state": {"method": "r²SCAN", "program": "dft", "energy_above_hull_meV_per_atom": 87, "magnetic_order": "none"}, "notes_on_the_results": {"notes": ["By Löwdin's projections in the DFT code, Au1's d orbitals hold 9.64 electrons, and dxy + dx²−y² − (dxz + dyz)/2 − dz² is −0.07, with z along the axis of Vzz; Au2's d orbitals hold 9.67 electrons, and dxy + dx²−y² − (dxz + dyz)/2 − dz² is −0.09, with z along the axis of Vzz; Au3's d orbitals hold 9.67 electrons, and dxy + dx²−y² − (dxz + dyz)/2 − dz² is −0.04, with z along the axis of Vzz. These counts move charge from anions to cations, so they compare only between sites with like neighbours, and to about 0.03 electron. A positive imbalance makes Vzz more positive, but uneven p orbitals, which aren't counted, often outweigh it.", "The gradient at Au1, Au2 and Au3 is less sure than the known error says. Those of linear gold(I) were 11 to 38% too small, and those of square-planar gold(III) up to 1.9 mm/s off, most of all where the measured one is near zero.", "At Ba, Al and Sn, a coarser mesh of k-points may change the gradient by up to a quarter, or by 0.04 × 10²¹ V/m² where it is small."]}, "run_times": {"this_property": ["r²SCAN single point with electric field gradients (11 atoms, 800 k-points): 55 s on 16 vCPUs (Intel Xeon).", "r²SCAN single point with electric field gradients on a coarser k-mesh as a check (11 atoms, 392 k-points): 3.2 min on 4 vCPUs (Intel Xeon).", "r²SCAN single point (11 atoms, 392 k-points): 39 s on 16 vCPUs (Intel Xeon).", "Together these used 38 vCPU-minutes."]}}